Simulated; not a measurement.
{"formula": "Zn2Fe(PO4)2", "space_group": "P-1", "property": "electric field gradients and quadrupole couplings", "method": {"name": "r²SCAN+U (U = 2.5 eV on Fe)", "program": "dft", "known_error": "In our tests on 74 crystals, none a known magnet or with a U, 83 quadrupole couplings lay typically 10% from the measured ones, but small ones can be far off, and in four salts with nearly degenerate d orbitals Fe's Mössbauer splittings were mostly 1.6 to 3 times too large."}, "notes": ["The gradients are for atoms at rest. Vzz is the tensor's principal value of largest size. A coupling is the size of eQVzz/h, for the isotope's tabulated quadrupole moment Q (Stone, IAEA, INDC(NDS)-0833, 2021). A site's number counts its element's sites in the structure's order.", "The gradients are those of the magnetic state, whose order, uneven filling of the orbitals or slight distortion can give a site a gradient or an asymmetry that the structure's symmetry forbids. Where it makes a site's atoms differ, the largest is given. An NQR line leaves out the hyperfine field of that order, which would split it.", "The remaining notes are on the crystal's structure and ground state.", "The crystal's structure is within 0.1 Å of space group P-3.", "In our tests on oxides, the gap in r²SCAN with a U missed measured ones by 0.5 eV on average, and was about as often too wide as too narrow.", "r²SCAN+U can choose the wrong magnetic order, or give one to a crystal that really has none.", "With a U, an order of the d orbitals can distort a crystal far more than it really does."], "caution": "Some of these results are doubtful; see the notes after them.", "values": {"sites": {"Zn": {"Vzz_1e21_V_per_m2": -2.32, "asymmetry": 0.12, "Vzz_axis": "towards a neighbouring O", "isotope": "67Zn", "quadrupole_coupling_size_MHz": 6.84, "highest_NQR_line_MHz": 2.05}, "Fe": {"Vzz_1e21_V_per_m2": 20.9, "asymmetry": 0.04}, "P": {"Vzz_1e21_V_per_m2": -1.43, "asymmetry": 0.2}, "O1": {"Vzz_1e21_V_per_m2": -8.86, "asymmetry": 0.95, "isotope": "17O", "quadrupole_coupling_size_MHz": 5.49, "highest_NQR_line_MHz": 1.46}, "O2": {"Vzz_1e21_V_per_m2": 8.55, "asymmetry": 0.99, "isotope": "17O", "quadrupole_coupling_size_MHz": 5.29, "highest_NQR_line_MHz": 1.4}, "O3": {"Vzz_1e21_V_per_m2": 11.5, "asymmetry": 0.01, "isotope": "17O", "quadrupole_coupling_size_MHz": 7.12, "highest_NQR_line_MHz": 2.14}, "O4": {"Vzz_1e21_V_per_m2": -8.83, "asymmetry": 0.97, "isotope": "17O", "quadrupole_coupling_size_MHz": 5.46, "highest_NQR_line_MHz": 1.45}}}, "structure": {"cell": {"a": 5.003, "b": 5.038, "c": 7.174, "alpha": 89.74, "beta": 89.59, "gamma": 60.46}, "sites": [["Zn", "2i", 0.3335, 0.3309, 0.7214], ["Fe", "1a", 0, 0, 0], ["P", "2i", 0.333, 0.3332, 0.2501], ["O", "2i", 0.0462, 0.3256, 0.1752], ["O", "2i", 0.327, 0.6257, 0.1753], ["O", "2i", 0.3335, 0.33, 0.459], ["O", "2i", 0.3732, 0.9501, 0.8259]], "relaxed_in": "r²SCAN+U (U = 2.5 eV on Fe)", "starting_structure": "a calculated one, made by putting other elements into a structure from the Materials Project or the Crystallography Open Database and relaxing it with the learned potential PET-OMat"}, "ground_state": {"method": "r²SCAN+U", "program": "dft", "energy_above_hull_meV_per_atom": 5, "magnetic_order": "ferromagnetic", "kind_of_order_is_decided_in_this_method": false}, "notes_on_the_results": {"notes": ["Where the asymmetry is near 1, Vzz's sign and axis say little.", "The remaining notes are on the crystal's structure and ground state.", "The crystal's relaxation began in space group P-3 with 13 atoms in the primitive cell, and didn't keep that symmetry.", "The magnetic order is undecided, since the lowest states are too close to rank with confidence.", "The gap depends on the order: in r²SCAN+U and on the same k-points, another state, with opposed spins and no net moment, has a gap that is 0.10 eV wider.", "The electrons with a U may settle in several states, and this is the lowest that a search found in this cell."]}, "run_times": {"this_property": ["r²SCAN+U single point with electric field gradients (13 atoms, 320 k-points, spin-polarised): 40 s on 16 vCPUs (AMD EPYC)."]}}